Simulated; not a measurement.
{"formula": "FePt5Ga2", "space_group": "Cmmm", "property": "electric field gradients and quadrupole couplings", "method": {"name": "r²SCAN", "program": "dft", "known_error": "These runs use the DFT code's usual PAW data, as the ground state did."}, "notes": ["The gradients are for atoms at rest. Vzz is the tensor's principal value of largest size. A coupling is the size of eQVzz/h, for the isotope's tabulated quadrupole moment Q (Stone, IAEA, INDC(NDS)-0833, 2021). A site's number counts its element's sites in the structure's order.", "Spin–orbit coupling is left out, which can move the gradients at and beside Pt. In our tests it moved some heavy elements' by next to nothing, and Bi's in Bi₂Se₃ by over half.", "The remaining notes are on the crystal's structure and ground state.", "r²SCAN puts the magnetic metals Cr, Fe and Co too low in energy beside many of their compounds, so one that has been made can seem unstable, most of all where that element is among its competing phases.", "r²SCAN can give a metal moments that are too large, or that the real one lacks, and can choose the wrong order."], "caution": "Some of these results are doubtful; see the notes after them.", "values": {"sites": {"Fe": {"Vzz_1e21_V_per_m2": 4.23, "asymmetry": 0.11}, "Pt1": {"Vzz_1e21_V_per_m2": 14.5, "asymmetry": 0.85, "Vzz_axis": "along c"}, "Pt2": {"Vzz_1e21_V_per_m2": -19.1, "asymmetry": 0.34}, "Pt3": {"Vzz_1e21_V_per_m2": -15.1, "asymmetry": 0.19, "Vzz_axis": "along c"}, "Ga": {"Vzz_1e21_V_per_m2": -0.66, "asymmetry": 0.83, "isotope": "69Ga", "quadrupole_coupling_size_MHz": 2.73, "highest_NQR_line_MHz": 1.51}}}, "structure": {"cell": {"a": 7.575, "b": 7.924, "c": 3.914}, "sites": [["Fe", "2a", 0, 0, 0], ["Pt", "2b", 0.5, 0, 0], ["Pt", "4e", 0.25, 0.25, 0], ["Pt", "4h", 0.2222, 0, 0.5], ["Ga", "4j", 0, 0.2704, 0.5]], "relaxed_in": "r²SCAN", "starting_structure": "a calculated one, made by putting other elements into a structure from the Materials Project or the Crystallography Open Database and relaxing it with the learned potential PET-OMat"}, "ground_state": {"method": "r²SCAN", "program": "dft", "energy_above_hull_meV_per_atom": 17, "magnetic_order": "antiferromagnetic"}, "notes_on_the_results": {"notes": ["By Löwdin's projections in the DFT code, Pt1's d orbitals hold 9.02 electrons, and dxy + dx²−y² − (dxz + dyz)/2 − dz² is −0.05, with z along the axis of Vzz; Pt2's d orbitals hold 9.00 electrons, and dxy + dx²−y² − (dxz + dyz)/2 − dz² is +0.03, with z along the axis of Vzz; Pt3's d orbitals hold 9.00 electrons, and dxy + dx²−y² − (dxz + dyz)/2 − dz² is +0.01, with z along the axis of Vzz. These counts move charge from anions to cations, so they compare only between sites with like neighbours, and to about 0.03 electron. A positive imbalance makes Vzz more positive, but uneven p orbitals, which aren't counted, often outweigh it.", "The gradient at Pt1, Pt2 and Pt3 is what is left of large parts that cancel.", "At Fe and Ga, a coarser mesh of k-points may change the gradient by up to a quarter, or by 0.04 × 10²¹ V/m² where it is small.", "We haven't compared a gradient at Pt1, Pt2 and Pt3 with measurement, so the known error doesn't cover it.", "The gradients are those of the magnetic state, whose order, uneven filling of the orbitals or slight distortion can give a site a gradient or an asymmetry that the structure's symmetry forbids. Where it makes a site's atoms differ, the largest is given. Vzz runs from −19.1 to −17.5 at Pt2. An NQR line leaves out the hyperfine field of that order, which would split it.", "Where the asymmetry is near 1, Vzz's sign and axis say little."]}, "run_times": {"this_property": ["r²SCAN single point with electric field gradients (16 atoms, 768 k-points, spin-polarised): 6.6 min on 16 vCPUs (Intel Xeon).", "r²SCAN single point with electric field gradients on a coarser k-mesh as a check (16 atoms, 378 k-points, spin-polarised): 86 s on 16 vCPUs (Intel Xeon).", "r²SCAN single point (16 atoms, 448 k-points, spin-polarised): 1.9 min on 16 vCPUs (AMD EPYC).", "Together these used 2.7 vCPU-hours."]}}